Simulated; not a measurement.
{"material": "amorphous AlTaO₄ on InP", "family": "amorphous insulators on silicon, germanium and other cubic channels", "design": {"channel": "InP", "host": "Ta", "guest": "Al", "share": 0.5, "nitrogen": 0}, "what": "one cell of amorphous AlTaO₄", "formula": "Al18Ta18O72", "method": "Quenched from the melt with the learned potential PET-MAD, which also gave the vibrations, and relaxed with its cell in r²SCAN (our DFT code). The gap with vibrations is from one snapshot, so its difference from the gap at rest is noisy. A gap is at Γ. It passes over one filled level for every 20 anions, and up to as many empty ones that are spread over fewer than ten atoms. The optical permittivity is from r²SCAN in VASP.", "check_against_measurements": {"summary": "This method failed its check, against internal photoemission from one group on 12 channels and photoemission from seven groups on silicon. Between channels, a change in the insulator's conduction edge over the channel's valence edge was 0.68 eV off (root mean square), where 0.5 was allowed and predicting no change gives 0.70. A change of insulator was 0.69 eV off for electrons, against 0.64, and 0.87 for holes, against 0.92. Without silica, both were about twice as far off as predicting no change. Against internal photoemission, the conduction edges of insulators other than silica lay 0.5 eV too low on silicon, on average, and 0.5 eV too high on germanium. Barriers for holes were 0.7 eV too high on average, and Al₂O₃'s and HfO₂'s on silicon 0.9 to 2.3 eV too high. Nine of the alloy channels weren't compared, SiGe among them. The channel's gap, which the barrier for electrons subtracts, is unchecked, as are the density, the permittivity and the bonds.", "properties": {}}, "caveats": ["By our own rule, a cell is partly crystallised if its cations' strongest Bragg peak is over half a perfect crystal's. Glassy ones have 0.15 to 0.4 of it, and some lie between.", "The hybrid's gaps of these glasses can miss those of real films by about 2 eV either way. Silica's is 9.9 eV against a measured 8.9 (Afanas'ev and Stesmans, 2000)."], "quench_ps": 13.8, "partly_crystallised": false, "density_g_cm3": 5.211, "optical_permittivity_zz": 3.258, "gap_ev": {"r2scan": 4.03, "hse06": 5.15, "dielectric_dependent_pbe0": 6.466, "dielectric_dependent_pbe0_with_vibrations": 6.315}, "cations": {"Al": {"anions_around": 4.5, "median_bond_angstrom": 1.792}, "Ta": {"anions_around": 5.5, "median_bond_angstrom": 1.933}}, "largest_force_left_ev_angstrom": 0.057, "structure_from_learned_potential": {"lattice_angstrom": [[11.606, 0.0, 0.0], [0.0, 11.606, 0.0], [0.0, 0.0, 11.606]], "sites_fractional": [["Ta", 0.4204, 0.5085, 0.3074], ["O", 0.8433, 0.5702, 0.2818], ["O", 0.5708, 0.4711, 0.9513], ["Ta", 0.4348, 0.3722, 0.8942], ["Al", 0.7857, 0.7108, 0.304], ["Ta", 0.9389, 0.5222, 0.1651], ["O", 0.0425, 0.1613, 0.1892], ["Ta", 0.2141, 0.5111, 0.0556], ["Al", 0.6873, 0.0279, 0.2081], ["O", 0.304, 0.7535, 0.6035], ["Al", 0.3653, 0.8952, 0.5204], ["O", 0.9687, 0.1211, 0.4696], ["O", 0.3388, 0.2648, 0.8241], ["Al", 0.2295, 0.982, 0.3424], ["Al", 0.1493, 0.3668, 0.6054], ["Al", 0.5092, 0.0414, 0.349], ["Ta", 0.9386, 0.6291, 0.9359], ["O", 0.0962, 0.518, 0.2241], ["Al", 0.3028, 0.2205, 0.0731], ["O", 0.9843, 0.0785, 0.7565], ["O", 0.0161, 0.2255, 0.9512], ["O", 0.2425, 0.2456, 0.5975], ["O", 0.3702, 0.1936, 0.2082], ["Ta", 0.0763, 0.0884, 0.9007], ["O", 0.5082, 0.3922, 0.2467], ["O", 0.9035, 0.7997, 0.3369], ["Al", 0.3235, 0.2312, 0.3474], ["O", 0.3343, 0.0075, 0.6192], ["O", 0.018, 0.3006, 0.6436], ["O", 0.8151, 0.647, 0.8303], ["O", 0.8254, 0.0216, 0.2664], ["O", 0.6687, 0.0865, 0.8044], ["O", 0.5975, 0.924, 0.2826], ["O", 0.4441, 0.1854, 0.4232], ["Ta", 0.5688, 0.0578, 0.9389], ["O", 0.0281, 0.9823, 0.012], ["O", 0.5668, 0.7042, 0.7751], ["O", 0.5273, 0.3879, 0.748], ["O", 0.8178, 0.5074, 0.0248], ["Al", 0.3309, 0.9758, 0.0741], ["O", 0.5811, 0.0308, 0.4902], ["O", 0.4894, 0.1648, 0.6797], ["O", 0.1414, 0.4706, 0.4925], ["O", 0.9319, 0.3642, 0.1468], ["Ta", 0.2132, 0.7772, 0.8826], ["O", 0.4252, 0.3124, 0.0468], ["O", 0.7892, 0.9652, 0.4921], ["O", 0.2163, 0.6693, 0.0078], ["O", 0.0558, 0.314, 0.3597], ["Al", 0.0609, 0.1681, 0.3452], ["O", 0.5206, 0.9163, 0.8851], ["O", 0.9946, 0.8997, 0.5404], ["Al", 0.0429, 0.2777, 0.0932], ["O", 0.7264, 0.8054, 0.6498], ["O", 0.2543, 0.9011, 0.9641], ["Ta", 0.3177, 0.1474, 0.6979], ["O", 0.1025, 0.6715, 0.5784], ["O", 0.9326, 0.6824, 0.0846], ["O", 0.0524, 0.7143, 0.8661], ["O", 0.4274, 0.5748, 0.6321], ["O", 0.6598, 0.2961, 0.0979], ["O", 0.7481, 0.3335, 0.8398], ["Al", 0.5033, 0.7674, 0.8973], ["O", 0.5561, 0.2326, 0.8955], ["O", 0.5866, 0.1376, 0.2491], ["O", 0.3135, 0.5875, 0.4204], ["O", 0.2125, 0.8862, 0.4647], ["O", 0.4202, 0.089, 0.0123], ["Ta", 0.6455, 0.2383, 0.7478], ["Ta", 0.9129, 0.9497, 0.3835], ["Ta", 0.2503, 0.5869, 0.5675], ["Ta", 0.7047, 0.3967, 0.9853], ["O", 0.4889, 0.6566, 0.2695], ["O", 0.7884, 0.1972, 0.6534], ["Al", 0.522, 0.2601, 0.1739], ["Ta", 0.5474, 0.7773, 0.178], ["O", 0.6813, 0.5584, 0.6331], ["Al", 0.1446, 0.4286, 0.3462], ["O", 0.4986, 0.8276, 0.5717], ["Al", 0.097, 0.0267, 0.1443], ["O", 0.1881, 0.3363, 0.0826], ["O", 0.3829, 0.9596, 0.3789], ["O", 0.7081, 0.7543, 0.1839], ["Al", 0.7094, 0.6778, 0.7282], ["O", 0.5181, 0.4811, 0.4469], ["O", 0.6154, 0.3019, 0.5754], ["Al", 0.5398, 0.1709, 0.5344], ["O", 0.314, 0.4784, 0.9304], ["O", 0.2301, 0.9649, 0.1898], ["O", 0.539, 0.7134, 0.0289], ["O", 0.2102, 0.1334, 0.3731], ["O", 0.3643, 0.7406, 0.8223], ["O", 0.2078, 0.0892, 0.801], ["O", 0.6698, 0.0258, 0.0564], ["Ta", 0.6632, 0.8668, 0.5186], ["O", 0.2278, 0.4736, 0.6824], ["O", 0.4373, 0.8866, 0.1297], ["O", 0.6922, 0.7448, 0.4217], ["Ta", 0.9393, 0.1649, 0.6262], ["Ta", 0.1238, 0.8292, 0.5921], ["Al", 0.4428, 0.7227, 0.6782], ["O", 0.2921, 0.3801, 0.3406], ["O", 0.2013, 0.1119, 0.033], ["O", 0.3211, 0.5308, 0.1708], ["O", 0.0611, 0.9909, 0.3096], ["O", 0.1535, 0.8632, 0.7476], ["O", 0.0448, 0.5096, 0.9941], ["Ta", 0.5575, 0.4677, 0.5995]]}, "structure_after_r2scan": {"lattice_angstrom": [[11.575, 0.125, -0.184], [0.125, 11.61, 0.199], [-0.184, 0.199, 11.613]], "sites_fractional": [["Ta", 0.4166, 0.5059, 0.3084], ["O", 0.8452, 0.5681, 0.2842], ["O", 0.5748, 0.4664, 0.9505], ["Ta", 0.4374, 0.3704, 0.8933], ["Al", 0.79, 0.7098, 0.31], ["Ta", 0.9318, 0.525, 0.1627], ["O", 0.0409, 0.1661, 0.1825], ["Ta", 0.214, 0.5067, 0.0488], ["Al", 0.6815, 0.0216, 0.2174], ["O", 0.3022, 0.7496, 0.6043], ["Al", 0.3655, 0.8994, 0.5215], ["O", 0.9643, 0.1244, 0.4637], ["O", 0.3416, 0.267, 0.8206], ["Al", 0.2277, 0.9862, 0.3419], ["Al", 0.1469, 0.3668, 0.6016], ["Al", 0.5078, 0.0473, 0.357], ["Ta", 0.9432, 0.6382, 0.9326], ["O", 0.0947, 0.5142, 0.2124], ["Al", 0.3059, 0.2176, 0.0699], ["O", 0.9933, 0.0758, 0.7498], ["O", 0.0196, 0.2269, 0.9403], ["O", 0.2421, 0.2452, 0.5952], ["O", 0.3689, 0.1928, 0.2099], ["Ta", 0.0798, 0.0882, 0.8989], ["O", 0.5057, 0.3896, 0.2518], ["O", 0.9076, 0.7987, 0.339], ["Al", 0.3212, 0.2311, 0.3454], ["O", 0.3358, 0.0077, 0.6212], ["O", 0.0164, 0.301, 0.6374], ["O", 0.8214, 0.6464, 0.8217], ["O", 0.8252, 0.0235, 0.2623], ["O", 0.6747, 0.083, 0.8178], ["O", 0.5988, 0.9224, 0.3057], ["O", 0.4442, 0.1888, 0.4267], ["Ta", 0.5654, 0.0536, 0.9432], ["O", 0.0279, 0.9853, 0.0124], ["O", 0.5692, 0.7037, 0.7767], ["O", 0.5319, 0.3849, 0.7512], ["O", 0.8091, 0.5249, 0.0269], ["Al", 0.3267, 0.9789, 0.0776], ["O", 0.5812, 0.0328, 0.4995], ["O", 0.4919, 0.1622, 0.6865], ["O", 0.1385, 0.4721, 0.4864], ["O", 0.9245, 0.3671, 0.1252], ["Ta", 0.2167, 0.781, 0.8829], ["O", 0.4275, 0.31, 0.0475], ["O", 0.7874, 0.9589, 0.4827], ["O", 0.2157, 0.6661, 0.0032], ["O", 0.0488, 0.3185, 0.3509], ["Al", 0.0548, 0.1723, 0.34], ["O", 0.5168, 0.9161, 0.8842], ["O", 0.997, 0.9048, 0.5401], ["Al", 0.04, 0.2814, 0.0814], ["O", 0.7234, 0.8068, 0.6453], ["O", 0.2579, 0.9004, 0.9663], ["Ta", 0.3203, 0.1459, 0.6997], ["O", 0.1024, 0.6727, 0.5756], ["O", 0.9392, 0.6806, 0.0867], ["O", 0.0487, 0.7357, 0.8697], ["O", 0.4273, 0.5717, 0.6339], ["O", 0.6626, 0.3001, 0.1084], ["O", 0.7513, 0.3269, 0.8539], ["Al", 0.5053, 0.7666, 0.8958], ["O", 0.5564, 0.2277, 0.901], ["O", 0.5848, 0.1354, 0.2528], ["O", 0.3103, 0.588, 0.4169], ["O", 0.2133, 0.8897, 0.4643], ["O", 0.4171, 0.0895, 0.0129], ["Ta", 0.6514, 0.2351, 0.7581], ["Ta", 0.9139, 0.9489, 0.3822], ["Ta", 0.2493, 0.5852, 0.5639], ["Ta", 0.7127, 0.3977, 0.9946], ["O", 0.4886, 0.6516, 0.2688], ["O", 0.791, 0.1955, 0.6606], ["Al", 0.5242, 0.2625, 0.1767], ["Ta", 0.547, 0.7742, 0.1803], ["O", 0.6812, 0.5581, 0.6344], ["Al", 0.1408, 0.4291, 0.342], ["O", 0.4967, 0.8216, 0.5665], ["Al", 0.0931, 0.0282, 0.1461], ["O", 0.1873, 0.3337, 0.0746], ["O", 0.3816, 0.9679, 0.3818], ["O", 0.7087, 0.7619, 0.1894], ["Al", 0.7092, 0.6779, 0.7232], ["O", 0.5129, 0.477, 0.4508], ["O", 0.6158, 0.2999, 0.5828], ["Al", 0.5401, 0.1716, 0.5421], ["O", 0.3136, 0.4764, 0.9267], ["O", 0.228, 0.9615, 0.1923], ["O", 0.5353, 0.7141, 0.0331], ["O", 0.2065, 0.1369, 0.3701], ["O", 0.3661, 0.7392, 0.8225], ["O", 0.2151, 0.0897, 0.8056], ["O", 0.6613, 0.0138, 0.0667], ["Ta", 0.6597, 0.8643, 0.5077], ["O", 0.2271, 0.4694, 0.6786], ["O", 0.44, 0.8922, 0.1388], ["O", 0.697, 0.7352, 0.4246], ["Ta", 0.9397, 0.166, 0.621], ["Ta", 0.1281, 0.8292, 0.5909], ["Al", 0.4427, 0.7187, 0.6777], ["O", 0.2886, 0.3799, 0.3399], ["O", 0.2039, 0.1089, 0.0344], ["O", 0.3203, 0.5272, 0.1661], ["O", 0.0597, 0.9943, 0.3076], ["O", 0.1607, 0.8669, 0.7436], ["O", 0.0442, 0.511, 0.9761], ["Ta", 0.5595, 0.4661, 0.6028]]}, "run_times": ["r²SCAN and HSE06 on the channel's crystal in our DFT code (8 atoms): 28 s on 16 vCPUs (AMD EPYC).", "melt, quench and vibrations of the glass with PET-MAD, 6 runs (108 atoms): 1,697 to 1,790 s each on 4 vCPUs (AMD EPYC).", "r²SCAN relaxation of the glass in our DFT code, 6 runs (108 atoms): 125 to 575 s each on 16 vCPUs (AMD EPYC).", "levels of the glass in our DFT code, once with HSE06 and twice with dielectric-dependent PBE0, 6 runs (108 atoms): 189 to 618 s each on 16 vCPUs (AMD EPYC, Intel Xeon).", "melt and quench of the insulator on the channel with PET-MAD, 10 runs (250 atoms): 1,145 to 1,664 s each on 16 vCPUs (AMD EPYC).", "r²SCAN relaxation of the stack in our DFT code, 10 runs (250 atoms): 210 to 561 s each on 16 vCPUs (AMD EPYC, Intel Xeon)."]}